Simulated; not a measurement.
{"fragment": "PH3", "formula": "PH3", "face": "CoSi₂(110)", "about": "Part of a network of reactions for the thermal atomic layer deposition of CoSi2 on itself. The slab was cut from the crystal at rev-vdW-DF2's lattice (a = 5.349 Å), and is 7.6 Å thick, with its lowest 60% of atoms held and Co and Si outermost. In rev-vdW-DF2 its surface energy is 16% above that of the lowest face that was tried, (111), at chemical potentials midway between those of the film's equilibria with its two neighbouring solids. In rev-vdW-DF2's tests of this slab with Cl, CO and an adatom, a finer k-mesh than the energies' moved an energy of adsorption by up to 0.03 eV (1.8%), a wider cell (where the site was the same) by 0.02 eV (1.3%), and more held layers by 0.03 eV (1.8%), where the percentages are of those energies' mean size.", "method": "Plane-wave PAW DFT. rev-vdW-DF2 made the structures and vibrations, from starts that learned potentials proposed, and r²SCAN+rVV10, optB88-vdW and RPBE are single points on those structures. optB88-vdW is close kin to rev-vdW-DF2, so their agreement shows little, and RPBE has no dispersion, so it binds large fragments too weakly. A star marks what is adsorbed. Each fragment is alone in its cell on a clean face, where a film that grows is crowded and rough. Energies are electronic, with no zero-point energy unless they say so. The slab is Co30Si60, with its lowest 54 atoms held, in a cell of 1.21 nm² by 25 Å, with a dipole correction. Its k-mesh is 2×2 shifted for structures and 3×3 shifted for energies, which are extrapolated from a Gaussian smearing of 0.2 eV. Each energy had a search for lower electronic states. rev-vdW-DF2's also tested for a magnet, and the other methods have spin only where it found one. Free molecules and solids were relaxed in rev-vdW-DF2 too, in cells and meshes of their own, and each method has one cutoff for them and the slab. Atoms count as bonded within 1.22 times the sum of their covalent radii plus 0.1 Å, and hollows of different stacking aren't told apart. Wavenumbers are with the slab held still, so by the reduced mass the stretch of a bond to one of its atoms is too low, by up to about half where that atom is much the lighter.", "search": "The learned potential PET-MAD relaxed 32 starts, which were made by docking it at random sites. It then tried 16 changes to the lowest. Another learned potential relaxed 96 more starts. DFT relaxed 3 of the proposed structures.", "known_errors": ["Against 9 binding energies of H, O and small molecules on Ru, Rh and Ir, derived from measurements, the mean absolute error was 0.33 eV (29% of the mean size) in rev-vdW-DF2, 0.49 (43%) in r²SCAN+rVV10, 0.33 (29%) in optB88-vdW and 0.29 (25%) in RPBE. In rev-vdW-DF2, all of them were too strong. RPBE's error is mostly that of NH₃ and two alkanes, which it binds too weakly or not at all. In rev-vdW-DF2, 7 differences between them of over 0.2 eV (0.61 on average) were 25% off, and 100% had the right sign. So rev-vdW-DF2 missed our pass mark (0.2 eV and 25%, with differences under 50% off and 85% right in sign). Trends between faces are barely tested. No measured case had a halogen, a precursor or a large ligand, or was on Mo or a compound.", "A random 75 early fragments were searched again, about three times as hard and from another seed. In rev-vdW-DF2 that found a state over 0.1 eV lower (3% of a mean formation energy) in 6 of them, by at most 0.8 eV. The larger ones among them had had about 50 to 65 starts on PET-MAD, where later ones have 112."], "first_starts_that_became_something_else_on_PET-MAD": {"PH2* + H*": 3}, "adsorption_energy_eV": {"reaction": "PH3(g) → PH3*", "rev-vdW-DF2": -1.38, "r²SCAN+rVV10": -1.53, "optB88-vdW": -1.38, "RPBE": -0.91, "range": "0.62 eV, 48% of their mean size (0.15 eV without RPBE)", "signs": "agree"}, "desorption": {"about": "Whole, by detailed balance with an ideal gas, assuming that every collision sticks with no barrier, on 15 sites a nm². It may react sooner. The adsorbate's atoms vibrate harmonically on a rigid slab, with imaginary modes and those under 50 cm⁻¹ raised to that, which understates the entropy of what is loosely bound.", "°C": [200, 300, 400], "rev-vdW-DF2_zero_point_change_on_adsorbing_eV": 0.1, "free_energy_of_adsorption_at_10_Pa_eV": {"rev-vdW-DF2": [-0.19, 0.04, 0.27], "r²SCAN+rVV10": [-0.34, -0.11, 0.12], "optB88-vdW": [-0.19, 0.04, 0.27], "RPBE": [0.27, 0.5, 0.73]}, "log10_rate_constant_per_s": {"rev-vdW-DF2": [2.1, 4.5, 6.1], "r²SCAN+rVV10": [0.6, 3.1, 4.9], "optB88-vdW": [2.1, 4.5, 6.1], "RPBE": [7.1, 8.5, 9.5], "range": [6.5, 5.4, 4.6], "range_without_RPBE": [1.5, 1.4, 1.2]}}, "in_rev-vdW-DF2": {"bonded": "P to 1 Co", "bonds_to_the_slab_Å": {"P1–Co(s)": [2.19]}, "own_bonds_Å": {"P1–H2": 1.43, "P1–H3": 1.43, "P1–H4": 1.42}, "bader_charge_e": 0.13, "bader_charges_e": {"P1": 1.49, "H2": -0.46, "H3": -0.45, "H4": -0.46}, "work_function_eV": {"clean": 5.09, "with_it": 4.63}, "d_band_centre_of_the_bonded_atoms_when_clean_eV": -1.17, "largest_move_of_a_slab_atom_Å": 0.14, "wavenumbers_cm-1": "64 70 130 273 537 539 1005 1074 1080 2312 2321 2328", "structure_Å": "P1 0.00 0.00 2.31; H2 0.13 1.21 3.06; H3 0.89 -0.80 3.08; H4 -1.21 -0.46 2.90; Co(s) 0.20 0.06 0.14"}, "run_times": ["a search for a fragment's poses with the learned potential PET-MAD (94 atoms): 339 s on 16 vCPUs (Intel Xeon).", "relaxations with a learned potential, and not DFT (94 atoms): 16 s on one shared H100.", "rev-vdW-DF2 relaxation of a slab, 4 runs (90 to 94 atoms): 25 to 346 s each on 16 vCPUs (AMD EPYC, Intel Xeon).", "rev-vdW-DF2 single point on a slab, with a search for lower electronic states, 3 runs (90 to 94 atoms): 59 to 470 s each on 16 vCPUs (AMD EPYC, Intel Xeon).", "r²SCAN+rVV10 single point on a slab, with a search for lower electronic states, 2 runs (90 to 94 atoms): 132 to 322 s each on 16 vCPUs (AMD EPYC, Intel Xeon).", "optB88-vdW single point on a slab, with a search for lower electronic states, 2 runs (90 to 94 atoms): 61 to 154 s each on 16 vCPUs (AMD EPYC, Intel Xeon).", "RPBE single point on a slab, with a search for lower electronic states, 2 runs (90 to 94 atoms): 28 to 38 s each on 16 vCPUs (AMD EPYC).", "rev-vdW-DF2 force constants of an adsorbate by finite differences in the DFT code (94 atoms): 682 s on 16 vCPUs (Intel Xeon)."]}